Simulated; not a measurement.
{"formula": "VW2Cr", "space_group": "P4/mmm", "property": "optical response and colour of a metal", "method": {"name": "r²SCAN", "program": "dft", "known_error": "In our tests on 21 metals, its reflectance near 633 nm missed the measured one by 4 percentage points in the median, but by 19 to 28 in copper, TiN and AuAl₂, and in an earlier test by 38 in VN."}, "notes": ["The spectrum is that of independent particles, without local fields or spin–orbit coupling. The free electrons' damping isn't calculated, but taken as 0.1 eV. The transitions between bands are smeared by 0.1 eV, and their lifetimes, which would smooth peaks and dips, are left out.", "A reflectance is a flat surface's at normal incidence, and the colour is that of its mirror reflection in daylight. They and ε are means over polarisations. The film is free-standing and has that mean ε, and the sunlight is AM1.5G. The sphere is far smaller than the wavelength, and a value for a range is a mean over photon energy.", "The lowest plasmon is taken as the first energy at which ε₁ rises through zero with an ε₂ under 2, or under 5 if that zero is sharp. The strongest peak of energy loss can lie far higher. Over 8 eV ε₁ often grazes zero, so the plasmon can be many eV wide, and another zero could have counted. Its energy hasn't been tested against measurement.", "The remaining notes are on the crystal's structure and ground state.", "r²SCAN puts the magnetic metals Cr, Fe and Co too low in energy beside many of their compounds, so one that has been made can seem unstable, most of all where that element is among its competing phases."], "values": {"unscreened_plasma_energy_of_free_electrons_eV": 6.48, "least_unscreened_plasma_energy_over_polarisations_eV": 6.41, "polarisation_of_plasmon_and_onset": "none, as they are those of the mean ε", "lowest_plasmon_eV": 16.96, "interband_onset_eV": null, "reflectance_percent": {"450 nm": 56, "550 nm": 56, "633 nm": 55, "650 nm": 55}, "permittivity_at_633_nm": {"ε1": 4.2, "ε2": 25}, "interband_ε2": {"0.5 eV": 28, "0.75 eV": 37, "1 eV": 42, "1.25 eV": 39, "1.5 eV": 31, "2 eV": 25, "3 eV": 24, "5 eV": 24}, "colour_CIELAB": {"L*": 80, "a*": -1, "b*": 0, "C*": 1}, "sunlight_absorbed_by_an_opaque_piece_percent": 37, "daylight_through_a_10_nm_film_percent": 16, "width_of_hyperbolic_range_eV": 0.0, "absorption_of_a_small_sphere_in_water_um2_per_um3": {"400 to 700 nm": 9.7, "700 to 1350 nm": 4.2}, "mean_interband_ε2_from_800_to_2500_nm": 37}, "structure": {"cell": {"a": 3.037, "c": 6.084}, "sites": [["V", "1a", 0, 0, 0], ["W", "2h", 0.5, 0.5, 0.2542], ["Cr", "1b", 0, 0, 0.5]], "relaxed_in": "r²SCAN", "starting_structure": "a calculated one from the Alexandria database"}, "ground_state": {"method": "r²SCAN", "program": "dft", "energy_above_hull_meV_per_atom": 85, "magnetic_order": "none"}, "notes_on_the_results": {"notes": ["The free electrons' plasma energy is 6.48 eV (6.5 across c and 6.4 along c). The mean ε₁ first rises through zero at 1.78 eV, but with an ε₂ of 25 that is too damped to count as a plasmon. The lowest zero that is sharp, or has little loss, is the plasmon at 16.96 eV.", "Up to 8 eV, the mean ε₂ of the transitions between bands has local peaks of 43 at 1.0 eV and 24 at 4.9 eV. It is already over 1 at 0.3 eV, the lowest energy that is looked at, so no onset is given. A clear window, in which it stays under 1 just above the plasmon, is looked for only where the plasmon lies under 5 eV.", "The absorption of a small sphere of it in water has no strong, clear peak between 0.5 and 5 eV, but rises to 22 μm² per μm³ by 5 eV. The sphere's plasmon needs ε₁ near −3.5 and a small ε₂.", "From 4.30 eV to 4.64 eV, ε₁ is negative for one polarisation and positive for another, and that is the widest of several such stretches. But to count as hyperbolic it has to be larger in size than ε₂ in both, and no such range is 0.05 eV wide. Within that stretch it comes nearest at 4.44 eV, where ε is 0.72 + 18i across c and −0.71 + 18i along c."]}, "run_times": {"this_property": ["r²SCAN single point with independent-particle optics (4 atoms, 980 k-points, 245-point k-mesh for the optics, 67 bands, k·p interpolation between the k-points): 58 s on 4 vCPUs (Intel Xeon)."]}}